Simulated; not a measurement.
{"formula": "Ti0.5Sc0.5B2", "space_group": "P6/mmm", "property": "random alloy", "of": {"alloy": "Ti1-xScxB2", "x": 0.5}, "method": {"name": "r²SCAN on a special quasirandom cell of 60 atoms, at 0 K and without the entropy of mixing", "program": "The DFT code, and icet 4.0 for the arrangement", "known_error": "We have no test on such alloys, and in our tests on eight alloys of two metals, the mixing energy missed the measured or fitted one by 17 meV per atom on average, and by 48 in Cu–Au."}, "notes": ["Neither end member was found to have moments, and the cell was calculated without spin.", "The distances are means over each shared site's 12 nearest atoms."], "caution": "Some of these results are doubtful; see the notes after them.", "structure": {"cell": {"a": 3.08, "c": 3.376}, "sites": [[{"Ti": 0.5, "Sc": 0.5}, "1a", 0, 0, 0], ["B", "2d", "1/3", "2/3", 0.5]], "relaxed_in": "r²SCAN", "starting_structure": "one between the relaxed TiB2 and ScB2, both begun in the structure of TiB2, which is a measured one from the Crystallography Open Database"}, "values": {"mixing_energy_meV_per_atom": 18.4, "interaction_parameter_eV_per_shared_site": 0.221, "formation_energy_eV_per_atom": -0.991, "density_g_per_cm3": 4.07, "volume_Å3_per_atom": 9.24, "volume_above_vegards_law_percent": -0.2, "mean_nearest_neighbour_distances_Å": {"Ti–B": 2.44, "Sc–B": 2.47}}, "ground_state": {"method": "r²SCAN", "program": "dft", "energy_above_hull_meV_per_atom": 18}, "notes_on_the_results": {"notes": ["The mixing energy takes the end members on the cell's own k-points, and would be 18.6 meV per atom with them on their usual meshes. In our tests on small cells of metals, the k-points left errors of up to 4 meV per atom in the mixing energy.", "The structure is the supercell's average, in TiB2's symmetry, and the atoms lie up to 0.07 Å from its sites. A learned potential took the relaxation's first steps, and DFT finished it.", "The formation energy is relative to hcp Sc (ferromagnetic in r²SCAN, unlike the real metal; the moments lower it by about 40 meV per atom), ω-Ti (lower in r²SCAN than its usual form) and α-rhombohedral B.", "Another structure of this formula, one from OQMD in space group P6/mmm, lies 16 meV per atom below the crystal. That structure has a formation energy of −1.007 eV per atom and 9.2 Å³ per atom, and is listed with 6 atoms in its primitive cell. On its own mesh of k-points, that structure's gap is zero in r²SCAN."]}, "run_times": {"this_property": ["r²SCAN single point, 10 runs (3 atoms): from 3 s (448 k-points, spin-polarised) to 28 s (3,600 k-points) on 4 vCPUs, summing to 76 s.", "r²SCAN single point (60 atoms, 180 k-points): 3.1 min on 16 vCPUs (Intel Xeon).", "r²SCAN relaxation, 4 runs (3 atoms): from 4 s (12×12×12 k-mesh, 6 steps) to 20 s (10,164 k-points, 7 steps) on 4 vCPUs, summing to 40 s.", "r²SCAN relaxation (60 atoms, 80 k-points, 4 steps): 1.7 min on 16 vCPUs (AMD EPYC).", "r²SCAN single point with band energies, 2 runs (3 atoms): 4 s (2,028 k-points, bands at 580 k-points) and 5 s (1,617 k-points, bands at 500 k-points) on 4 vCPUs.", "The learned potential PET-MAD, first guess at the structure, which DFT may not use (3 atoms): 13 s on 4 vCPUs (AMD EPYC).", "The learned potential PET-MAD, relaxations of the shaken end members, with the choice of their supercell (60 atoms): 20 s on 4 vCPUs (Intel Xeon).", "icet and the learned potential PET-MAD, search for a special quasirandom structure, and its relaxation to start DFT from (60 atoms): 23 s on 4 vCPUs (Intel Xeon).", "Together these used 89 vCPU-minutes.", "Its runs, timed or not, include those on its pure end members."]}}